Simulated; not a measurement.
{"title": "Diffusion of Zr through ε-TaN, by Ta vacancies", "series": ["Guests in ε-TaN, on the Ta site", "Zr in conducting nitrides, on a metal's site"], "method": "Plane-wave PAW DFT in our DFT code, in a neutral periodic cell of the ideal crystal, of fixed size, at 0 K, with no zero-point energy or spin–orbit coupling. The learned potential PET-OMat-S 1.0 proposed starting structures, and gives none of the values. r²SCAN relaxed them with quicker settings: a 2×2×2 k-mesh, a smearing of 0.2 eV, coarser grids, larger cores for a host's late metals, and plane waves that fade out around 390 eV. r²SCAN's energies are single points at those structures, on a 5×4×4 mesh (interpolated from a coarser one) with that cutoff at 510 eV and a search for lower electronic and magnetic states, and are extrapolated from a smearing of 0.1 eV to none. PBEsol, RPBE and optB86b-vdW gave single points on the coarse mesh, with spin only where r²SCAN has moments and with those structures stretched to each one's own lattice, and take r²SCAN's correction for the mesh. Tantalum has 13 valence electrons.", "search": "The potential found 27 forms and tried 99 paths between them. r²SCAN then made 19 relaxations, screened the saddles that could matter by single points, and made 9 climbing-image elastic bands, from bent starts. No saddle's vibrations were calculated. The search allows one vacancy, within 6.1 Å of the guest, and at most one host atom on a wrong site, so it leaves out clusters of vacancies. This is diffusion through the perfect lattice, while in a real film grain boundaries are often much faster.", "definitions": "The migration barrier is the highest saddle of the lowest path found on which the guest can travel without end, over the defect's lowest form. The pair has to travel as a whole, so the vacancy must also get round the guest, or leave it and come back. A binding energy is positive where the two attract. The activation energies are the highest saddle over the lone guest on its site, with and without the cost of making the vacancy, and hold at low temperature while few guests are paired. But where a vacancy costs less than the binding energy, most guests on these sites are paired in equilibrium, so the one with equilibrium vacancies counts from the pair, and equals the migration barrier. Clusters aren't allowed for. A guest that prefers another sort of site has to pay that difference too. A removed host atom goes to a reservoir at either of two limits. Each is where the host meets that pure element (body-centred cubic Ta; N₂ gas) or, if that comes first, where the other element's vacancies cost nothing. Each method has its own limits, which are named as in r²SCAN. These are outer bounds, which ignore antisites, the host's other compounds and any that the guest would form. A relaxation volume is by how much the defect would swell the crystal at a fixed shape (which the bulk modulus also assumes), and directions are on the conventional cell's three axes.", "known_errors": "Against measurements, the main method's activation energies with equilibrium vacancies, taken at a pure element's chemical potential or midway between the two and not at these records' narrower limits, were 51% off on average (2.25 eV, and at worst 101% too high, for Mo in MoSi₂) for 10 cases in TiC, ZrC, NbC, NiAl, MoSi₂, TiSi₂, CoSi₂ and TiN, and 9 were too high. That misses our mark for the values. The other functionals erred alike. The cell's size and the search's limits explain a part. The rest, which wasn't tested, is probably that real samples are off stoichiometry, and diffuse by clusters of defects or along boundaries. So diffusion in a real film may be many decades faster. The barrier wasn't checked apart from the other terms. In tests, a final mesh 1.6 times as dense moved 9 barriers by 0.01 eV on average (0.4% of their size, and 0.03 eV at most), and 21 vacancies' formation energies by 0.03 eV on average (1.4% of their size, and 0.13 eV at most). Cells of twice the size moved 14 barriers by 0.09 eV on average (3.0% of their size, and 0.39 eV at most), and 12 vacancies' formation energies by 0.07 eV on average (2.3% of their size, and 0.29 eV at most). VASP in our DFT code's place moved 7 barriers by 0.01 eV on average (0.3% of their size, and 0.02 eV at most), and 4 vacancies' formation energies by 0.01 eV on average (0.3% of their size, and 0.02 eV at most). The search can miss a lower path or form. Of 53 routes that a test searched again, twice as hard and with other potentials, 4 ended with a saddle or a resting form over 0.1 eV lower, and 2 with one that much higher, by up to 23% of the barrier. Binding energies are less sure in proportion. The denser mesh moved 7 of them by 0.03 eV on average (9% of their size, and 0.06 eV at most), and the larger cells moved 10 by 0.04 eV (10%, and 0.14 eV at most).", "host": {"name": "ε-TaN", "structure": "the hexagonal ε phase", "space_group": "P-62m (189)", "r²SCAN lattice constants, Å": [5.201, 5.201, 2.909], "r²SCAN bulk modulus, GPa": 324, "supercell": "270 sites, at least 14.55 Å from their images", "formation energy, eV per atom": {"r²SCAN": -1.35, "PBEsol": -1.34, "RPBE": -0.98, "optB86b-vdW": -1.34}, "r²SCAN mean Bader charges, e": {"Ta": 1.72, "N": -1.72}, "r²SCAN chemical potentials, in eV from the pure elements'": {"Ta-rich": {"Ta": 0.0, "N": -2.7}, "N-rich": {"Ta": -2.7, "N": 0.0}}}, "values": {"migration barrier, eV": {"r²SCAN": 3.58, "PBEsol": 3.68, "RPBE": 3.42, "optB86b-vdW": 3.57}, "vacancy's formation energy, eV": {"against pure Ta": {"r²SCAN": 2.78, "PBEsol": 2.95, "RPBE": 2.15, "optB86b-vdW": 2.82}, "Ta-rich": {"r²SCAN": 2.78, "PBEsol": 2.95, "RPBE": 2.15, "optB86b-vdW": 2.82}, "N-rich": {"r²SCAN": 0.08, "PBEsol": 0.26, "RPBE": 0.19, "optB86b-vdW": 0.14}}, "activation energy with equilibrium vacancies, eV": {"Ta-rich": {"r²SCAN": 6.56, "PBEsol": 6.8, "RPBE": 5.74, "optB86b-vdW": 6.55}, "N-rich": {"r²SCAN": 3.86, "PBEsol": 4.11, "RPBE": 3.78, "optB86b-vdW": 3.87}}, "binding energy of the lowest pair, eV": {"r²SCAN": -0.2, "PBEsol": -0.17, "RPBE": -0.17, "optB86b-vdW": -0.17}, "activation energy at a fixed concentration of vacancies, eV": {"r²SCAN": 3.78, "PBEsol": 3.86, "RPBE": 3.59, "optB86b-vdW": 3.74}, "the path's highest hop that moves the guest": {"in which": "the guest moves 2.79 Å", "its top over the lowest pair, eV": {"r²SCAN": 2.73, "PBEsol": 2.83, "RPBE": 2.63, "optB86b-vdW": 2.75}}, "directions": "That barrier is for travel within the (0 0 1) plane or any equivalent. A vacancy that goes further than 6.1 Å from the guest wasn't tried, and might open more directions at that barrier.", "migration barrier in all three dimensions (an upper bound), eV": {"r²SCAN": 4.06, "PBEsol": 4.17, "RPBE": 3.7, "optB86b-vdW": 4.05}, "agreement": "r²SCAN, PBEsol, RPBE and optB86b-vdW put the migration barrier from 3.42 to 3.68 eV, a spread of 7% of r²SCAN's value."}, "rates": {"about": "Each is log₁₀ of a rate in s⁻¹, as ν exp(−E/kT) with that functional's energy. ν is 3.4 THz, the frequency in a sine-shaped well of the limiting hop's r²SCAN height, length and mass. That leaves out the entropy and the number of equivalent hops, which can add two or more decades, and an error of 0.1 eV is 0.75 decades at 400 °C.", "one pair's passages over the highest saddle": {"100 °C": {"r²SCAN": -35.8, "PBEsol": -37.2, "RPBE": -33.7, "optB86b-vdW": -35.6}, "400 °C": {"r²SCAN": -14.2, "PBEsol": -15.0, "RPBE": -13.1, "optB86b-vdW": -14.2}, "800 °C": {"r²SCAN": -4.3, "PBEsol": -4.8, "RPBE": -3.5, "optB86b-vdW": -4.2}}}, "the lowest form, in r²SCAN": {"form": "The guest is on a site of Ta, 0.01 Å from its centre. Empty site: Ta (6.0 Å from the guest).", "guest's nearest atoms' distances, Å": {"N": [2.22, 2.22, 2.22, 2.22, 2.22, 2.22]}, "guest's Bader charge, e": 1.96, "guest's Bader volume, Å³": 10.8, "guest's moment, μB": 0.0, "relaxation volume, Å³": -0.5, "atoms around the guest (x y z from it, Å)": "N -0.57 -1.53 -1.50; N -1.04 1.27 -1.49; N -1.04 1.27 1.49; N -0.57 -1.53 1.50; N 1.62 0.29 -1.49; N 1.62 0.29 1.49; Ta 0.01 0.00 -2.92; Ta 0.01 0.00 2.92; Ta 0.00 -3.00 0.00; Ta -2.61 1.51 0.00; Ta 2.62 1.51 0.00; Ta 2.61 -1.49 -1.46; Ta 2.61 -1.49 1.46; Ta 0.00 3.01 1.46; Ta 0.00 3.01 -1.46; Ta -2.62 -1.52 1.45; Ta -2.62 -1.52 -1.45"}, "the highest saddle, in r²SCAN": {"on a hop in which": "an atom of Ta moves 2.83 Å", "that atom's nearest atoms' distances, Å": {"N": [1.92, 1.92, 2.42, 2.43]}, "guest's nearest atoms' distances, Å": {"N": [2.17, 2.17, 2.24, 2.24, 2.27, 2.27]}, "guest's Bader charge, e": 2.04, "guest's Bader volume, Å³": 11.1, "guest's moment, μB": 0.0, "relaxation volume, Å³": 3.0, "atoms around the guest (x y z from it, Å)": "N -0.57 -1.37 -1.58; N -0.57 -1.37 1.58; N 1.62 0.39 -1.49; N 1.62 0.39 1.49; N -1.03 1.37 -1.48; N -1.03 1.37 1.48; Ta 0.00 0.12 2.92; Ta 0.00 0.12 -2.92; Ta -2.59 1.62 0.00; Ta 2.61 1.61 0.00; Ta -2.56 -1.39 1.46; Ta -2.56 -1.39 -1.46; Ta 2.64 -1.37 -1.44; Ta 2.64 -1.37 1.44; Ta 0.00 3.11 -1.46; Ta 0.00 3.11 1.46"}, "path": {"about": "Energies here are r²SCAN's with the quicker settings, over form A, which is the lowest with the final ones. These hops can be repeated without end, and each round advances the guest by 2.6 Å along [0 1 0] on average.", "forms": {"A": {"energy, eV": 0.0, "form": "The guest is on a site of Ta, 0.01 Å from its centre. Empty site: Ta (6.0 Å from the guest)."}, "B": {"energy, eV": 0.06, "form": "The guest is on a site of Ta, 0.01 Å from its centre. Empty site: Ta (5.2 Å from the guest)."}, "C": {"energy, eV": 0.2, "form": "The guest is on a site of Ta, 0.11 Å from its centre. Empty site: Ta (2.9 Å from the guest)."}, "D": {"energy, eV": 0.05, "form": "The guest is on a site of Ta, 0.01 Å from its centre. Empty site: Ta (5.2 Å from the guest)."}}, "hops": [{"from": "A", "to": "B", "in which": "an atom of Ta moves 2.84 Å", "top, eV": 3.49}, {"from": "B", "to": "C", "in which": "an atom of Ta moves 2.83 Å", "top, eV": 3.56}, {"from": "C", "to": "C", "in which": "the guest moves 2.79 Å", "top, eV": 2.72}, {"from": "C", "to": "D", "in which": "an atom of Ta moves 2.83 Å", "top, eV": 3.55}, {"from": "D", "to": "A", "in which": "an atom of Ta moves 2.84 Å", "top, eV": 3.49}]}, "run_times": ["r²SCAN relaxation of the perfect supercell, in our DFT code (270 atoms): 568 s on 16 vCPUs (AMD EPYC).", "r²SCAN single points at the full cutoff, on the fine mesh with a search for lower electronic states, and on the coarse mesh, in our DFT code, 2 runs (269 to 270 atoms): 63 to 91 s each on one H200.", "single points in PBEsol, RPBE, optB86b-vdW, in our DFT code, 2 runs (269 to 270 atoms): 1,193 to 1,600 s each on 8 vCPUs (AMD EPYC, Intel Xeon).", "relaxations of a reference crystal or molecule in each functional, in our DFT code, 8 runs (1 to 6 atoms): 5 to 84 s each on 8 vCPUs (AMD EPYC, Intel Xeon).", "a search for forms and paths with the learned potential PET-OMat-S 1.0, which only proposes structures (269 atoms): 2,809 s on 8 vCPUs (AMD EPYC).", "a stretch of the search for the lowest path, which is many r²SCAN relaxations and elastic bands, in our DFT code (269 atoms): 887 s on one H100.", "r²SCAN single points at the full cutoff, on the fine mesh with a search for lower electronic states, and on the coarse mesh, in our DFT code, 9 runs (269 to 270 atoms): 77 to 169 s each on one H100.", "single points in PBEsol, RPBE, optB86b-vdW, in our DFT code, 2 runs (269 to 270 atoms): 21 to 182 s each on one H100.", "a search for single sites' forms with the learned potential PET-OMat-S 1.0, which only proposes structures, 2 runs (269 to 270 atoms): 470 to 2,452 s each on 4 vCPUs (Intel Xeon).", "r²SCAN relaxations of one site, in our DFT code, 2 runs (269 to 270 atoms): 1,206 to 1,953 s each on 8 vCPUs (AMD EPYC, Intel Xeon 6975P-C)."]}